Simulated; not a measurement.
{"formula": "LaFe2Ga8", "space_group": "Pbam", "property": "core-level shift in X-ray photoemission", "of": {"line": "Ga 2p", "reference": "gallium, in space group 64"}, "method": {"name": "r²SCAN without spin–orbit coupling, with a core electron lifted to the Fermi level on one atom in a supercell of 88 atoms, and the valence electrons relaxed (ΔSCF). Our own script subtracts the reference crystal's result", "program": "VASP 6.6.1", "known_error": "Our only tests on magnets were ten lines of Fe, Co, Ni, NiO, Co₃Sn₂S₂, CuBi₂O₄ and VN (to which r²SCAN gives moments), of which divalent Cu's lay 1.5 eV below the measured one, and the others from 0.7 below to 0.4 above, while in ionic oxides without moments most lines were about 1 eV too high."}, "notes": ["The sites of Ga are numbered as the structure lists them, and a value without a site is the mean over its atoms.", "A positive shift is a higher binding energy than the reference's. The initial-state part is from the level's depth in the ground state, and the screening part is positive where the hole is screened less well than in the reference. Satellites, vibrations and surfaces are left out.", "The level's depth is from the crystal's own cell, and the screening part from two runs of the supercell with the same settings, with the hole and without. There the hole's atom is a species of its own, and the others may have softer PAW files.", "The reference was calculated at its measured structure.", "The remaining notes are on the crystal's structure and ground state.", "r²SCAN puts the magnetic metals Cr, Fe and Co too low in energy beside many of their compounds, so one that has been made can seem unstable, most of all where that element is among its competing phases.", "r²SCAN can give a metal moments that are too large, or that the real one lacks, and can choose the wrong order."], "structure": {"cell": {"a": 12.462, "b": 14.273, "c": 4.115}, "sites": [["La", "4g", 0.1589, 0.1806, 0], ["Fe", "4g", 0.0311, 0.5863, 0], ["Fe", "4g", 0.1492, 0.9014, 0], ["Ga", "2a", 0, 0, 0], ["Ga", "2d", 0, 0.5, 0.5], ["Ga", "4g", 0.0942, 0.7437, 0], ["Ga", "4g", 0.1683, 0.4529, 0], ["Ga", "4h", 0.0241, 0.867, 0.5], ["Ga", "4h", 0.0506, 0.3196, 0.5], ["Ga", "4h", 0.1619, 0.6203, 0.5], ["Ga", "4h", 0.1692, 0.0074, 0.5], ["Ga", "4h", 0.2353, 0.8262, 0.5]], "relaxed_in": "r²SCAN", "starting_structure": "a calculated one from the Materials Project"}, "values": {"binding_energy_from_the_fermi_level_eV": 1116.41, "binding_energy_shift_eV": 0.01, "initial_state_part_eV": -0.07, "screening_part_eV": 0.08, "binding_energy_from_the_fermi_level_by_site_eV": {"Ga1": 1116.36, "Ga2": 1116.54, "Ga3": 1116.37, "Ga4": 1116.48, "Ga5": 1116.44, "Ga6": 1116.43, "Ga7": 1116.4, "Ga8": 1116.38, "Ga9": 1116.37}, "binding_energy_shift_by_site_eV": {"Ga1": -0.04, "Ga2": 0.14, "Ga3": -0.03, "Ga4": 0.08, "Ga5": 0.04, "Ga6": 0.03, "Ga7": 0.0, "Ga8": -0.03, "Ga9": -0.03}, "initial_state_part_by_site_eV": {"Ga1": -0.14, "Ga2": 0.08, "Ga3": -0.11, "Ga4": -0.11, "Ga5": -0.02, "Ga6": -0.02, "Ga7": -0.03, "Ga8": -0.12, "Ga9": -0.12}, "screening_part_by_site_eV": {"Ga1": 0.1, "Ga2": 0.06, "Ga3": 0.08, "Ga4": 0.19, "Ga5": 0.06, "Ga6": 0.05, "Ga7": 0.03, "Ga8": 0.09, "Ga9": 0.09}, "counted_from": "the Fermi level", "reference_counted_from": "the Fermi level"}, "ground_state": {"method": "r²SCAN", "program": "our DFT code", "energy_above_hull_meV_per_atom": 14, "magnetic_order": "antiferromagnetic"}, "notes_on_the_results": {"notes": ["The spins were started in the crystal's antiferromagnetic order. The reference, gallium, is calculated with no moments allowed, so any shift includes what the moments themselves do."]}, "run_times": {"this_property": ["VASP, r²SCAN ground state with its core levels (88 atoms, 60 k-points, spin-polarised): 9.6 h on 32 vCPUs (AMD EPYC).", "VASP, r²SCAN ground state with its core levels (4 atoms, 2,700 k-points): 2.0 min on 16 vCPUs (AMD EPYC).", "VASP, r²SCAN ΔSCF core-level binding energy from a ground state and a core-hole run, 10 runs: from 2.7 min (32 atoms, 36 k-points) to 3.2 h (88 atoms, 24 k-points, spin-polarised) on 16 vCPUs (AMD EPYC), summing to 18 h.", "Together these used 600 vCPU-hours.", "Its runs, timed or not, include those on its reference."]}}